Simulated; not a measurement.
{"formula": "La5In2Sb", "space_group": "I4/mcm", "property": "relaxed structure and formation energy", "method": {"name": "r²SCAN", "program": "dft", "known_error": "On alloys and other crystals with few anions or none in our tests, it missed measured formation enthalpies by 0.05 eV per atom and volumes by 1.5% on average. Its competing phases and elements may have used any of our builds. Put on one zero, their energies agreed within 0.13 meV per atom in nine of ten, but about one magnetic run in fifty ended in another state."}, "notes": ["A learned potential took the relaxation's first steps, and DFT finished it. No distortion of lower symmetry was looked for, except any that an order of spins or orbitals brings, so the crystal may be unstable against one.", "The values with spin–orbit coupling rest on a further run, with no atom moved and the spins started along c. All the others leave it out.", "The hull is built from a list of measured and predicted phases of these elements, in the same method. Most of those were relaxed by a learned potential and then loosely by DFT, which in a few left the potential's cell as it was.", "The states at the Fermi level are averaged over about 0.1 eV.", "A label such as La1 counts that element's sites, in the structure's order.", "Our list of phases has no other structure of this formula, so none was compared."], "caution": "Some of these results are doubtful; see the notes after them.", "structure": {"cell": {"a": 8.827, "c": 13.465}, "sites": [["La", "4c", 0, 0, 0], ["La", "16l", 0.1678, 0.6678, 0.1539], ["In", "8h", 0.3722, 0.8722, 0], ["Sb", "4a", 0, 0, 0.25]], "relaxed_in": "r²SCAN", "before_relaxation": {"source": "a calculated one from the Alexandria database", "space_group": "I4/mcm", "cell": {"a": 8.813, "c": 13.346}, "sites": [["La", "4c", 0, 0, 0], ["La", "16l", 0.1691, 0.6691, 0.1557], ["In", "8h", 0.3727, 0.8727, 0], ["Sb", "4a", 0, 0, 0.25]]}}, "values": {"formation_energy_eV_per_atom": -0.736, "energy_above_hull_meV_per_atom": 27, "cohesive_energy_eV_per_atom": 4.11, "band_gap_eV": 0.0, "states_at_fermi_level_per_eV_per_atom": 0.96, "unenhanced_sommerfeld_coefficient_mJ_per_K2_per_mol_of_atoms": 2.25, "density_g_per_cm3": 6.62, "volume_Å3_per_atom": 32.79, "magnetic_order": "ferromagnetic", "kind_of_order_is_decided_in_this_method": true, "net_moment_μB_per_formula_unit": 0.44, "formation_energy_with_spin_orbit_eV_per_atom": -0.739, "band_gap_with_spin_orbit_eV": 0.0, "dimensions_of_bonding": 3, "is_polar": false, "nearest_neighbours_Å": {"In–In": 3.19, "La–In": 3.29, "La–Sb": 3.37}, "neighbours": {"La1": "2 Sb at 3.37 Å, 4 In at 3.47 Å and 8 La at 3.88 Å", "La2": "3 In (1 at 3.29 and 2 at 3.35 Å), 5 La (1 at 3.30, 2 at 3.88 and 2 at 3.93 Å) and 2 Sb at 3.53 Å", "In": "1 In at 3.19 Å and 8 La (2 at 3.29, 4 at 3.35 and 2 at 3.47 Å)", "Sb": "10 La (2 at 3.37 and 8 at 3.53 Å)"}, "lowest_mixture_of_other_formulas": [{"formula": "La5In3", "space_group": "I4/mcm", "share_of_atoms": 0.667, "formation_energy_eV_per_atom": -0.547, "structure_is_by_analogy": true}, {"formula": "La2Sb", "space_group": "I4/mmm", "share_of_atoms": 0.25, "formation_energy_eV_per_atom": -1.083, "structure_is_from": "the Materials Project"}, {"formula": "LaSb", "space_group": "Fm-3m", "share_of_atoms": 0.083, "formation_energy_eV_per_atom": -1.534, "structure_is_from": "the Materials Project"}], "energy_above_that_mixture_meV_per_atom": 27}, "notes_on_the_results": {"notes": ["The formation energy is relative to double hcp La, tetragonal In and rhombohedral Sb.", "DFT often gives a metal weak moments that the real one lacks, so this one's may not be real.", "Its states at the Fermi level have no value with spin–orbit coupling, since the ground state and the further runs with it and without it don't all have the same net moment, which may or may not be the coupling's doing."]}, "run_times": {"relaxation_and_ground_state": ["The learned potential PET-MAD, first guess at the structure, which DFT may not use (16 atoms): 12 s on 4 vCPUs (AMD EPYC).", "r²SCAN single point, 4 runs (16 atoms): from 15 s (75 k-points, light settings) to 51 s (4×4×4 k-mesh, spin-polarised, light settings) on 4 vCPUs (AMD EPYC), summing to 2.4 min.", "r²SCAN single point, 8 runs: from 16 s (16 atoms, 200 k-points) to 1.8 min (32 atoms, 32 k-points, spin-polarised, light settings) on 16 vCPUs (AMD EPYC), summing to 6.1 min.", "r²SCAN relaxation, 2 runs (16 atoms, 75 k-points): 13 s (4 steps) and 1.7 min (spin-polarised, 9 steps) on 16 vCPUs (AMD EPYC).", "r²SCAN single point with band energies (16 atoms, 200 k-points, bands at 61 k-points, spin-polarised): 67 s on 16 vCPUs (AMD EPYC).", "r²SCAN single point with density of states (16 atoms, 75 k-points, 600-point k-mesh for the density of states, spin-polarised): 50 s on 16 vCPUs (AMD EPYC).", "r²SCAN+SOC single point with density of states (16 atoms, 75 k-points, 600-point k-mesh for the density of states): 3.5 min on 16 vCPUs (AMD EPYC).", "Together these used 3.8 vCPU-hours."]}}